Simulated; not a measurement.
{"formula": "Tc", "space_group": "P6_3/mmc", "property": "relaxed structure and ground state", "method": {"name": "r²SCAN0", "program": "dft", "in_general": "The crystal is relaxed with density functional theory in a plane-wave PAW code, using r²SCAN0, a hybrid of r²SCAN with a quarter of exact exchange, with spin. DFT starts from a learned potential's guess (PET-MAD or PET-OMat) where that lies near the starting structure, and from the starting structure too where the guess goes far. A few collinear magnetic orders are tried wherever a moment survives, and the relaxation keeps the starting symmetry unless such an order lowers it. All this is at 0 K, for perfectly ordered crystals, without zero-point energy, spin–orbit coupling, a Hubbard U or long-range dispersion forces. Here r²SCAN relaxes each crystal first and searches its magnetic orders. r²SCAN0 then relaxes it again on a coarser k-mesh, and its energy is corrected to the usual mesh by the change that r²SCAN shows between the two. In HSE06, where we tested it, that leaves an error of about 2 meV per atom in an insulator, and up to 20 in a metal. Where both functionals give a crystal no moments and a gap of over 0.15 eV, and r²SCAN shows that the coarser mesh displaces its structure, that is corrected in the same way."}, "notes": ["Technetium has no stable isotope, so this crystal is radioactive.", "r²SCAN0 began from r²SCAN's result, and ran on a coarser k-mesh. Its energy is corrected to the usual mesh by the change that r²SCAN shows between the two, which in a metal leaves it uncertain by 5 to 20 meV per atom."], "structure": {"cell": {"a": 2.713, "c": 4.335}, "sites": [["Tc", "2c", "1/3", "2/3", 0.25]], "relaxed_in": "r²SCAN0", "starting_structure": "a measured one from the Crystallography Open Database", "before_relaxation": {"space_group": "P6_3/mmc", "cell": {"a": 2.74, "c": 4.398}, "sites": [["Tc", "2c", "1/3", "2/3", 0.25]]}}, "values": {"volume_Å3_per_atom": 13.81, "density_g_per_cm3": 11.77, "formation_energy_eV_per_atom": 0.0, "band_gap_eV": 0.0, "magnetic_order": "none"}, "measured": ["Measured at an unlisted temperature: a = 2.740 Å and c = 4.398 Å (Trzebiatowski and Rudzinski, Journal of the Less-Common Metals 6, 244, 1964; COD 1541062). The relaxed volume is 3.4% smaller."], "notes_on_the_results": {"notes": ["Relaxed Tc: space group P6_3/mmc, 2 atoms in the primitive cell, 13.81 Å³ per atom, 11.77 g/cm³", "Neighbours: Tc has 12 Tc (6 at 2.67 and 6 at 2.71 Å) [anticuboctahedron].", "Formation energy: 0.000 eV per atom, from hcp Tc (space group P6_3/mmc).", "Magnetism: no moments. No lower state with moments came from a search in r²SCAN, or from a start with high spins in r²SCAN0.", "r²SCAN had relaxed the crystal to 14.20 Å³ per atom.", "Band gap (r²SCAN0): none, so it is a metal."]}, "run_times": {"this_calculation": ["r²SCAN single point, 5 runs (2 atoms): from 3 s (2,250 k-points, light settings) to 6 s (8,640 k-points) on 4 vCPUs, summing to 22 s.", "r²SCAN relaxation, 2 runs (2 atoms): 6 s (3,888 k-points, 6 steps) and 8 s (8,640 k-points, 4 steps) on 4 vCPUs (AMD EPYC).", "r²SCAN0 single point, 3 runs (2 atoms, 1,764 k-points): from 48 s to 3.3 min (spin-polarised) on 16 vCPUs (AMD EPYC), summing to 5.8 min.", "r²SCAN0 relaxation (2 atoms, 1,764 k-points, 5 steps): 3.9 min on 16 vCPUs (AMD EPYC).", "Together these used 2.6 vCPU-hours."]}}